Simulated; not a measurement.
{"material": "Cd(0001) on Al₂O₃(100) (β-gallia structure)", "family": "metal films on oxides and halides", "design": {"metal": "Cd(0001)", "substrate": "theta-Al2O3(100)"}, "interface": "Cd(0001) on Al₂O₃(100) (β-gallia structure)", "metal_structure": "hcp", "model": "A clean film on a clean face, at 0 K. It is strained to a common cell with at least six of its atoms to a layer, and never to a smaller one or a multiple of that, even where the two lattices match, so it usually meets the face at many different sites. The work of adhesion is the work to part them, or twice the metal's surface energy if that is less. The contact angle follows from it by the Young–Dupré equation.", "method": "r²SCAN+rVV10 with PAW, in the DFT code. The learned potential PET-MAD searched for the face's reconstruction and the film's placing, and DFT relaxed the lowest that it found, with the ceramic's lower half held and the film's outer layers rigid. There is no dipole correction. Each material's crystal, the ceramic's surface energy and the metal's were calculated once beforehand, and aren't among this design's timed runs. The crystals are from the DFT code, and a surface energy whose method isn't given above is from the DFT code.", "check_against_measurements": {"summary": "The work of adhesion was compared with published wetting, mostly read at second hand (Harding 1970, Ogino 1973, Li 1992, Gladkikh 2015, and others). Nearly all is of liquid drops, whose works were divided by 0.78, the median ratio of the liquids' measured tensions to the calculated surface energies. On 46 pairs, changes were 0.73 J/m² off, against 0.84 for predicting none, but changes of substrate alone were no better than predicting none, and Fe, Co and Ni on silica came out about 1 J/m² too low. So the least change is supported only for a change of metal. A single contact angle, fitted to all pairs, does better, at 0.60. Pairs that reacted in the laboratory were left out, though some are allowed here, such as Ti on MgO. The angle was not scored, and the height and the barrier are unchecked. Three pairs that were found later, on Y₂O₃ and BaTiO₃, were missed by 0.4 to 0.6 J/m², and leave those figures nearly as they are. Only 16 of the listed crystals were compared, so the rest are unchecked, as are films of Sb, Bi and compounds.", "properties": {"work of adhesion": {"bar": "missed, with an error in a change of 0.73 J/m² where at most 0.45 was allowed, and 73% of signs right where 80% were needed", "least_change_taken_as_resolved": "0.8 J/m²"}}, "failed": {"a work of adhesion's change between two substrates": "an error in a change of 0.68 J/m², against a bar of 0.45 and 0.60 for predicting no change"}}, "work_of_adhesion_J_per_m2": 0.41, "work_to_part_J_per_m2": 0.41, "work_to_part_before_sides_relax_J_per_m2": 0.42, "work_to_part_by_PET_MAD_J_per_m2": 0.14, "given_back_as_sides_relax_J_per_m2": {"film": 0.01, "ceramic": 0.01}, "contact_angle_degrees": 97, "metal_surface_energy_J_per_m2": 0.46, "ceramic_surface_energy_mean_of_both_faces_J_per_m2": 1.01, "first_layer_above_highest_ceramic_atom_angstrom": 3.13, "first_layer_to_nearest_ceramic_atom": {"Cd–O": {"least_angstrom": 2.89, "mean_angstrom": 3.37, "film_atoms": 13, "film_atoms_near_the_least": 3, "near_means_within_angstrom": 0.35}, "Cd–Al": {"least_angstrom": 3.59, "mean_angstrom": 3.78, "film_atoms": 13, "film_atoms_near_the_least": 9, "near_means_within_angstrom": 0.35}}, "in_the_top_angstrom_of_a_cell_of_the_bare_face": "2 O and 2 Al", "area_angstrom2": 97.8, "film_principal_strains": [0.0392, -0.0516], "angle_as_laid_between_film_shortest_in_plane_bond_and_face_shortest_repeat_degrees": 25.8, "k_mesh": [3, 2, 1], "electron_barrier_with_HSE06_edges_eV": 2.35, "ceramic_HSE06_gap_on_its_mesh_eV": 6.63, "barrier_range_over_the_middle_atoms_eV": 0.24, "barrier_definition": "The bulk's HSE06 conduction edge, lined up on the electrostatic potential at the slab's middle atoms, less the slab's r²SCAN+rVV10 Fermi level. The range is the span of those atoms' line-ups. That span is between single sites of a thin, relaxed slab, and isn't the mean's error. In 173 test designs the innermost atoms alone moved the mean by at most about 0.25 eV.", "crystals": ["Al₂O₃ is indexed in C2/m, with a = 11.780 Å, b = 2.905 Å, c = 5.611 Å, β = 104.1°, as DFT relaxed it. It started from the Crystallography Open Database's entry 1200005, which PET-MAD relaxed first."], "structure_relaxed_by_PET_MAD": {"cell_angstrom": [[5.81, 5.611, 0.0], [-5.81, 11.223, 0.0], [0.0, 0.0, 32.654]], "elements": ["O", "O", "O", "O", "O", "O", "O", "O", "O", "O", "O", "O", "Al", "Al", "Al", "Al", "Al", "Al", "Al", "Al", "Al", "Al", "Al", "Al", "O", "O", "O", "O", "O", "O", "O", "O", "O", "O", "O", "O", "Al", "Al", "Al", "Al", "Al", "Al", "Al", "Al", "Al", "Al", "Al", "Al", "O", "O", "O", "O", "O", "O", "O", "O", "O", "O", "O", "O", "O", "O", "O", "O", "O", "O", "O", "O", "O", "O", "O", "O", "Al", "Al", "Al", "Al", "Al", "Al", "Al", "Al", "Al", "Al", "Al", "Al", "O", "O", "O", "O", "O", "O", "O", "O", "O", "O", "O", "O", "Al", "Al", "Al", "Al", "Al", "Al", "Al", "Al", "Al", "Al", "Al", "Al", "O", "O", "O", "O", "O", "O", "O", "O", "O", "O", "O", "O", "Cd", "Cd", "Cd", "Cd", "Cd", "Cd", "Cd", "Cd", "Cd", "Cd", "Cd", "Cd", "Cd", "Cd", "Cd", "Cd", "Cd", "Cd", "Cd", "Cd", "Cd", "Cd", "Cd", "Cd", "Cd", "Cd", "Cd", "Cd", "Cd", "Cd", "Cd", "Cd", "Cd", "Cd", "Cd", "Cd", "Cd", "Cd", "Cd", "Cd", "Cd", "Cd", "Cd", "Cd", "Cd", "Cd", "Cd", "Cd", "Cd", "Cd", "Cd", "Cd"], "positions_angstrom": [[-2.905, 8.298, 5.5], [-2.905, 13.909, 5.5], [0.0, 2.686, 5.5], [0.0, 8.298, 5.5], [-0.0, 13.909, 5.5], [2.905, 8.298, 5.5], [-2.905, 5.85, 5.529], [-2.905, 11.461, 5.529], [0.0, 0.238, 5.529], [-0.0, 5.85, 5.529], [0.0, 11.461, 5.529], [2.905, 5.85, 5.529], [-1.452, 7.078, 5.748], [-1.452, 12.69, 5.748], [1.452, 1.467, 5.748], [1.452, 7.078, 5.748], [1.452, 12.69, 5.748], [4.357, 7.078, 5.748], [-2.905, 9.872, 6.349], [2.905, 4.261, 6.349], [-0.0, 4.261, 6.349], [-0.0, 9.872, 6.349], [-0.0, 15.484, 6.349], [2.905, 9.872, 6.349], [-1.453, 9.852, 7.364], [4.357, 4.24, 7.364], [1.452, 4.24, 7.364], [1.452, 9.852, 7.364], [-4.357, 9.852, 7.364], [-1.453, 4.24, 7.364], [-1.453, 7.108, 7.562], [-1.453, 12.719, 7.562], [1.452, 1.496, 7.562], [1.452, 7.108, 7.562], [1.452, 12.719, 7.562], [4.357, 7.108, 7.562], [-2.905, 7.07, 8.522], [-2.905, 12.681, 8.522], [-0.0, 1.459, 8.522], [-0.0, 7.07, 8.522], [-0.0, 12.681, 8.522], [2.905, 7.07, 8.522], [-1.452, 9.95, 9.262], [4.357, 4.338, 9.262], [1.452, 4.338, 9.262], [1.452, 9.95, 9.262], [-4.357, 9.95, 9.262], [-1.452, 4.338, 9.262], [-2.905, 11.127, 9.298], [2.905, 5.516, 9.298], [-0.0, 5.516, 9.298], [0.0, 11.127, 9.298], [0.0, 16.738, 9.298], [2.905, 11.127, 9.298], [-2.905, 8.594, 9.436], [2.905, 2.982, 9.436], [0.0, 2.982, 9.436], [-0.0, 8.594, 9.436], [0.0, 14.205, 9.436], [2.905, 8.594, 9.436], [-1.45, 9.777, 11.206], [-1.453, 15.39, 11.206], [1.452, 4.167, 11.205], [1.453, 9.778, 11.205], [-4.356, 9.777, 11.205], [-1.454, 4.166, 11.206], [-1.452, 7.27, 11.33], [-1.45, 12.881, 11.329], [1.453, 1.659, 11.328], [1.453, 7.27, 11.329], [1.453, 12.881, 11.327], [4.356, 7.27, 11.331], [-2.905, 8.44, 11.374], [2.906, 2.828, 11.374], [0.0, 2.828, 11.374], [0.001, 8.44, 11.374], [0.001, 14.051, 11.374], [2.904, 8.44, 11.375], [-1.451, 5.706, 12.088], [-1.448, 11.317, 12.09], [-4.355, 11.318, 12.087], [1.456, 5.706, 12.088], [1.454, 11.318, 12.087], [4.357, 5.706, 12.091], [-2.905, 5.667, 13.072], [-2.902, 11.278, 13.069], [0.002, 0.056, 13.069], [0.003, 5.671, 13.069], [0.005, 11.28, 13.074], [2.904, 5.67, 13.076], [-2.905, 8.53, 13.289], [2.906, 2.923, 13.288], [-0.001, 2.922, 13.288], [0.003, 8.534, 13.294], [0.002, 14.141, 13.29], [2.9, 8.532, 13.296], [-1.453, 8.51, 14.285], [-1.452, 14.121, 14.286], [1.452, 2.897, 14.284], [1.451, 8.51, 14.295], [-4.356, 8.514, 14.286], [-1.453, 2.895, 14.288], [-2.896, 5.696, 14.882], [-2.905, 11.308, 14.88], [0.003, 0.083, 14.882], [-0.002, 5.689, 14.878], [-0.005, 11.31, 14.885], [2.91, 5.69, 14.889], [-1.451, 6.924, 15.121], [-1.454, 12.535, 15.124], [-4.356, 12.535, 15.119], [1.446, 6.926, 15.148], [1.456, 12.542, 15.14], [4.358, 6.923, 15.126], [-1.452, 10.081, 15.153], [4.363, 4.469, 15.154], [1.449, 4.47, 15.154], [1.454, 10.085, 15.176], [-4.354, 10.084, 15.155], [-1.45, 4.47, 15.147], [2.23, 16.069, 18.622], [2.691, 19.12, 18.624], [4.036, 11.402, 18.687], [4.496, 14.384, 18.479], [4.941, 17.394, 18.672], [5.351, 20.434, 18.508], [5.829, 6.634, 18.702], [6.283, 9.664, 18.432], [6.758, 12.668, 18.281], [7.172, 15.672, 18.226], [1.781, 13.081, 18.234], [8.944, 10.943, 18.86], [3.605, 8.373, 18.623], [2.915, 14.613, 21.487], [3.358, 17.637, 21.53], [4.714, 9.904, 21.476], [5.169, 12.927, 21.4], [5.605, 15.922, 21.447], [6.048, 18.94, 21.441], [0.676, 16.334, 21.52], [6.936, 8.16, 21.525], [7.379, 11.19, 21.543], [7.834, 14.214, 21.472], [2.465, 11.615, 21.456], [3.807, 20.654, 21.548], [4.264, 6.878, 21.546], [2.235, 16.103, 24.369], [2.682, 19.124, 24.369], [4.023, 11.355, 24.369], [4.47, 14.376, 24.369], [4.916, 17.398, 24.369], [5.363, 20.419, 24.369], [5.81, 6.607, 24.369], [6.257, 9.628, 24.369], [6.704, 12.65, 24.369], [7.151, 15.671, 24.369], [1.788, 13.081, 24.369], [8.939, 10.923, 24.369], [3.576, 8.333, 24.369], [2.831, 14.52, 27.154], [3.278, 17.542, 27.154], [4.619, 9.772, 27.154], [5.066, 12.794, 27.154], [5.512, 15.815, 27.154], [5.959, 18.837, 27.154], [0.596, 16.247, 27.154], [6.853, 8.046, 27.154], [7.3, 11.067, 27.154], [7.747, 14.088, 27.154], [2.384, 11.499, 27.154], [3.725, 20.563, 27.154], [4.172, 6.751, 27.154]]}, "structure_relaxed_by_DFT": {"cell_angstrom": [[5.81, 5.611, 0.0], [-5.81, 11.223, 0.0], [0.0, 0.0, 32.654]], "elements": ["O", "O", "O", "O", "O", "O", "O", "O", "O", "O", "O", "O", "Al", "Al", "Al", "Al", "Al", "Al", "Al", "Al", "Al", "Al", "Al", "Al", "O", "O", "O", "O", "O", "O", "O", "O", "O", "O", "O", "O", "Al", "Al", "Al", "Al", "Al", "Al", "Al", "Al", "Al", "Al", "Al", "Al", "O", "O", "O", "O", "O", "O", "O", "O", "O", "O", "O", "O", "O", "O", "O", "O", "O", "O", "O", "O", "O", "O", "O", "O", "Al", "Al", "Al", "Al", "Al", "Al", "Al", "Al", "Al", "Al", "Al", "Al", "O", "O", "O", "O", "O", "O", "O", "O", "O", "O", "O", "O", "Al", "Al", "Al", "Al", "Al", "Al", "Al", "Al", "Al", "Al", "Al", "Al", "O", "O", "O", "O", "O", "O", "O", "O", "O", "O", "O", "O", "Cd", "Cd", "Cd", "Cd", "Cd", "Cd", "Cd", "Cd", "Cd", "Cd", "Cd", "Cd", "Cd", "Cd", "Cd", "Cd", "Cd", "Cd", "Cd", "Cd", "Cd", "Cd", "Cd", "Cd", "Cd", "Cd", "Cd", "Cd", "Cd", "Cd", "Cd", "Cd", "Cd", "Cd", "Cd", "Cd", "Cd", "Cd", "Cd", "Cd", "Cd", "Cd", "Cd", "Cd", "Cd", "Cd", "Cd", "Cd", "Cd", "Cd", "Cd", "Cd"], "positions_angstrom": [[-2.905, 8.298, 5.5], [-2.905, 13.909, 5.5], [0.0, 2.686, 5.5], [0.0, 8.298, 5.5], [0.0, 13.909, 5.5], [2.905, 8.298, 5.5], [-2.905, 5.85, 5.529], [-2.905, 11.461, 5.529], [0.0, 0.238, 5.529], [0.0, 5.85, 5.529], [0.0, 11.461, 5.529], [2.905, 5.85, 5.529], [-1.452, 7.078, 5.748], [-1.452, 12.69, 5.748], [1.452, 1.467, 5.748], [1.452, 7.078, 5.748], [1.452, 12.69, 5.748], [4.357, 7.078, 5.748], [-2.905, 9.872, 6.349], [2.905, 4.261, 6.349], [-0.0, 4.261, 6.349], [-0.0, 9.872, 6.349], [-0.0, 15.484, 6.349], [2.905, 9.872, 6.349], [-1.453, 9.852, 7.364], [4.357, 4.24, 7.364], [1.452, 4.24, 7.364], [1.452, 9.852, 7.364], [-4.357, 9.852, 7.364], [-1.453, 4.24, 7.364], [-1.453, 7.108, 7.562], [-1.453, 12.719, 7.562], [1.452, 1.496, 7.562], [1.452, 7.108, 7.562], [1.452, 12.719, 7.562], [4.357, 7.108, 7.562], [-2.905, 7.07, 8.522], [-2.905, 12.681, 8.522], [-0.0, 1.459, 8.522], [-0.0, 7.07, 8.522], [-0.0, 12.681, 8.522], [2.905, 7.07, 8.522], [-1.452, 9.95, 9.262], [4.357, 4.338, 9.262], [1.452, 4.338, 9.262], [1.452, 9.95, 9.262], [-4.357, 9.95, 9.262], [-1.452, 4.338, 9.262], [-2.905, 11.127, 9.298], [2.905, 5.516, 9.298], [0.0, 5.516, 9.298], [0.0, 11.127, 9.298], [0.0, 16.738, 9.298], [2.905, 11.127, 9.298], [-2.905, 8.594, 9.436], [2.905, 2.982, 9.436], [0.0, 2.982, 9.436], [0.0, 8.594, 9.436], [0.0, 14.205, 9.436], [2.905, 8.594, 9.436], [-1.451, 9.777, 11.192], [-1.453, 15.389, 11.192], [1.452, 4.165, 11.191], [1.452, 9.776, 11.19], [-4.358, 9.777, 11.191], [-1.454, 4.165, 11.192], [-1.453, 7.263, 11.308], [-1.451, 12.875, 11.307], [1.452, 1.652, 11.306], [1.453, 7.263, 11.305], [1.452, 12.874, 11.304], [4.356, 7.263, 11.309], [-2.905, 8.434, 11.378], [2.905, 2.822, 11.381], [-0.0, 2.822, 11.381], [0.001, 8.433, 11.379], [-0.0, 14.046, 11.38], [2.904, 8.434, 11.381], [-1.454, 5.705, 12.091], [-1.451, 11.317, 12.09], [-4.358, 11.317, 12.088], [1.452, 5.705, 12.088], [1.452, 11.317, 12.086], [4.355, 5.705, 12.092], [-2.909, 5.668, 13.059], [-2.905, 11.281, 13.055], [-0.0, 0.057, 13.058], [0.001, 5.671, 13.056], [0.003, 11.282, 13.06], [2.902, 5.671, 13.062], [-2.906, 8.528, 13.257], [2.905, 2.919, 13.262], [-0.001, 2.917, 13.261], [0.004, 8.531, 13.261], [0.0, 14.139, 13.262], [2.901, 8.528, 13.265], [-1.453, 8.511, 14.261], [-1.452, 14.122, 14.27], [1.452, 2.898, 14.268], [1.451, 8.508, 14.274], [-4.356, 8.515, 14.266], [-1.453, 2.896, 14.269], [-2.898, 5.698, 14.883], [-2.905, 11.309, 14.879], [0.0, 0.084, 14.883], [-0.004, 5.691, 14.879], [-0.008, 11.309, 14.885], [2.906, 5.692, 14.887], [-1.452, 6.925, 15.073], [-1.452, 12.535, 15.082], [-4.356, 12.536, 15.081], [1.447, 6.925, 15.098], [1.456, 12.542, 15.094], [4.355, 6.923, 15.085], [-1.454, 10.082, 15.103], [4.36, 4.471, 15.113], [1.448, 4.471, 15.111], [1.45, 10.084, 15.128], [-4.354, 10.086, 15.11], [-1.455, 4.473, 15.103], [2.212, 16.033, 18.305], [2.677, 19.082, 18.313], [4.022, 11.32, 18.328], [4.46, 14.325, 18.238], [4.908, 17.344, 18.331], [5.353, 20.372, 18.273], [5.819, 6.588, 18.389], [6.274, 9.607, 18.217], [6.728, 12.622, 18.143], [7.143, 15.613, 18.013], [1.769, 13.019, 18.032], [8.95, 10.895, 18.462], [3.585, 8.312, 18.332], [2.904, 14.595, 21.134], [3.349, 17.62, 21.147], [4.686, 9.862, 21.112], [5.14, 12.884, 21.077], [5.59, 15.897, 21.106], [6.039, 18.913, 21.102], [0.668, 16.318, 21.154], [6.922, 8.132, 21.15], [7.36, 11.153, 21.169], [7.809, 14.176, 21.137], [2.45, 11.584, 21.129], [3.798, 20.638, 21.155], [4.242, 6.842, 21.152], [2.266, 16.123, 23.877], [2.712, 19.144, 23.877], [4.053, 11.375, 23.877], [4.5, 14.396, 23.877], [4.947, 17.418, 23.877], [5.394, 20.439, 23.877], [5.841, 6.627, 23.877], [6.288, 9.648, 23.877], [6.735, 12.67, 23.877], [7.182, 15.691, 23.877], [1.819, 13.101, 23.877], [8.969, 10.943, 23.877], [3.606, 8.353, 23.877], [2.862, 14.54, 26.662], [3.308, 17.562, 26.662], [4.649, 9.792, 26.662], [5.096, 12.814, 26.662], [5.543, 15.835, 26.662], [5.99, 18.857, 26.662], [0.627, 16.267, 26.662], [6.884, 8.066, 26.662], [7.33, 11.087, 26.662], [7.777, 14.109, 26.662], [2.415, 11.519, 26.662], [3.755, 20.583, 26.662], [4.202, 6.771, 26.662]]}, "run_times": ["search of a film's placings with PET-MAD (172 atoms): 77 s on 16 vCPUs (AMD EPYC).", "r²SCAN+rVV10 relaxation of a slab, 5 runs (52 to 172 atoms): 40 to 961 s each on 16 vCPUs (AMD EPYC, Intel Xeon).", "r²SCAN+rVV10 relaxation of a joined cell (172 atoms): 807 s on 16 vCPUs (Intel Xeon).", "r²SCAN+rVV10 relaxation of a bare slab, 2 runs (120 atoms): 47 to 74 s each on 16 vCPUs (AMD EPYC).", "r²SCAN+rVV10 relaxation of a bare film in the DFT code, 2 runs (52 atoms): 82 to 117 s each on 16 vCPUs (AMD EPYC).", "r²SCAN+rVV10 single point of a crystal (10 atoms): 7 s on 16 vCPUs (AMD EPYC).", "HSE06 single point of a crystal (10 atoms): 13 s on 16 vCPUs (AMD EPYC).", "r²SCAN+rVV10 single point of a joined cell (172 atoms): 77 s on 16 vCPUs (AMD EPYC)."]}